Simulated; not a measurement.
{"formula": "K2LiNpSe4", "space_group": "P2/m", "property": "band gap", "method": {"name": "HSE06, without phonons or spin–orbit coupling", "program": "dft", "known_error": "We have no test on such magnets, and in our tests on four magnetic dioxides of actinides HSE06 missed the measured gap by 0.3 eV on average."}, "notes": ["Whether the gap is direct is judged in the zone of the magnetic cell, which is 4 times as large as the crystal's primitive cell and folds its bands.", "Spin–orbit coupling, which is left out, splits a partly filled f shell, and may change this gap markedly.", "The remaining notes are on the crystal's structure and ground state.", "A partly filled 5f shell has several states in r²SCAN, and a calculation can end in one that is up to 0.1 eV per atom above the lowest, with another gap and another ranking of the magnetic orders.", "The ground state's moments on neptunium are the spins alone, without the orbital moments that spin–orbit coupling brings. The real moments on neptunium, and their order, may be quite different, or they may vanish.", "r²SCAN puts the filled 5f levels of neptunium too high and the empty ones too low, so the real gap may be much wider than r²SCAN's.", "r²SCAN+rVV10 can choose the wrong magnetic order, or give one to a crystal that really has none."], "caution": "The crystal's structure or ground state is in some doubt; see the notes after the results.", "structure": {"cell": {"a": 6.942, "b": 4.223, "c": 7.845, "beta": 107.53}, "sites": [["K", "1a", 0, 0, 0], ["K", "1e", 0.5, 0.5, 0], ["Li", "1f", 0, 0.5, 0.5], ["Np", "1g", 0.5, 0, 0.5], ["Se", "2m", 0.2509, 0, 0.6986], ["Se", "2n", 0.2684, 0.5, 0.2969]], "relaxed_in": "r²SCAN+rVV10", "starting_structure": "a calculated one from the Alexandria database"}, "values": {"band_gap_eV": 0.98, "gap_type": "indirect", "least_direct_gap_eV": 1.03, "band_gap_with_spin_orbit_eV": null}, "ground_state": {"method": "r²SCAN+rVV10", "program": "dft", "energy_above_hull_meV_per_atom": 89, "band_gap_eV": 0.66, "band_gap_with_spin_orbit_eV": 0.61, "magnetic_order": "antiferromagnetic"}, "notes_on_the_results": {"notes": ["HSE06 with spin–orbit coupling isn't set up here for magnets. The change that the coupling makes in r²SCAN+rVV10 would leave a gap of 0.93 eV, but what it does to this partly filled shell there needn't hold in HSE06.", "The remaining notes are on the crystal's structure and ground state.", "The ground state's band edges weren't searched for again with spin–orbit coupling, so its gap with that may be too wide."]}, "run_times": {"this_property": ["HSE06 single point with band energies, 2 runs (32 atoms, 6 k-points, bands at 8 k-points, spin-polarised): 26 to 33 min each on 32 vCPUs (Intel Xeon).", "PBEsol+U single point, 2 runs (32 atoms, 4 k-points, spin-polarised): 58 s to 2.6 min each on 4 vCPUs (Intel Xeon).", "PBEsol+U search for the lowest filling of the orbitals (32 atoms, 4 k-points, spin-polarised, light settings): 2.9 min on 4 vCPUs (Intel Xeon).", "Together these used 32 vCPU-hours."]}}